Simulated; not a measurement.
{"formula": "TlW(PO4)2", "space_group": "P-1", "property": "refractive index and optical absorption", "method": {"name": "r²SCAN+U by independent particles, moved to HSE06's gap, without excitons, local fields, phonons or spin–orbit coupling", "program": "dft", "known_error": "We have no test on magnets, and in our tests on 54 other crystals with direct gaps over 1.2 eV, it missed the refractive index measured below the gap by 3% on average."}, "notes": ["In a magnet one shift for all transitions is crude, and those within an ion's own shell, which colour many such crystals, are missing. With Tl, spin–orbit coupling could lower the edge by anything from almost nothing to about 1.2 eV, and no value from this spectrum is corrected for that. If p, d or f levels of Tl and W form a band edge, spin–orbit coupling mixes them, which can brighten a weak or forbidden transition, though not one that parity forbids, and can shrink the spread between polarisations.", "Spin–orbit coupling, which is left out, may change the gap and this spectrum.", "The onsets share the error of HSE06's gap. In our one test on a magnet of a 4d or 5d metal HSE06's gap was about 2 eV wider than the measured one, and in 44 magnetic insulators of 3d metals it missed by 0.7 eV on average.", "Coordinates of k are in the reciprocal axes of the conventional cell.", "The remaining notes are on the crystal's structure and ground state.", "The gap in r²SCAN+U may be too narrow, but a U on Mo or W can also open a gap in a crystal that is really a metal.", "The magnetic orders were compared without spin–orbit coupling, which is strong on W, and can change which is lowest.", "r²SCAN+U can choose the wrong magnetic order, or give one to a crystal that really has none.", "A U can give moments to a compound with one d electron that really has none, as it does the metal SrVO₃, and VO₂, whose ions really pair.", "With a U, an order of the d orbitals can distort a crystal far more than it really does."], "caution": "Some of these results are doubtful; see the notes after them.", "structure": {"cell": {"a": 4.868, "b": 4.879, "c": 8.973, "alpha": 105.07, "beta": 90.14, "gamma": 119.21}, "sites": [["Tl", "1a", 0, 0, 0], ["W", "1f", 0.5, 0, 0.5], ["P", "2i", 0.225, 0.4661, 0.7045], ["O", "2i", 0.1133, 0.8435, 0.3541], ["O", "2i", 0.2402, 0.7244, 0.6295], ["O", "2i", 0.301, 0.5879, 0.8772], ["O", "2i", 0.4596, 0.356, 0.6287]], "relaxed_in": "r²SCAN+U (U = 3 eV on W)", "starting_structure": "a calculated one from the Alexandria database"}, "values": {"refractive_index_at_long_wavelengths": 1.94, "electronic_permittivity": 3.76, "refractive_index_at_589_nm": 1.95, "refractive_index_at_589_nm_by_polarisation": {"at 42° from b": 1.81, "at 46° from c": 2.0, "at 46° from a": 2.04}, "birefringence_at_long_wavelengths": 0.047, "birefringence_at_589_nm": 0.228, "abbe_number": null, "onset_of_direct_absorption_at_1_per_μm_eV": 1.82, "onset_above_band_gap_eV": 0.25, "onset_of_direct_absorption_at_10_per_μm_eV": 3.61, "direct_absorption_at_589_nm_per_μm": 3.1, "efficiency_of_an_ideal_solar_cell_0.5_μm_thick_by_direct_absorption_percent": 16.1}, "ground_state": {"method": "r²SCAN+U", "program": "dft", "energy_above_hull_meV_per_atom": 9, "magnetic_order": "ferromagnetic", "kind_of_order_is_decided_in_this_method": false}, "notes_on_the_results": {"notes": ["Every transition is moved down by 0.01 eV, which makes the least direct gap 1.58 eV, as in HSE06. That is also its band gap, to within 0.02 eV.", "The transition across r²SCAN+U's least direct gap, at the zone-boundary point k = (0, 0.5, −0.5), is forbidden or nearly so: its Kane energy 2|p|²/m is under 0.01 eV. No transition at that point up to 3.0 eV higher has a mean Kane energy of 1 eV.", "Some polarisation reaches 1 per μm at 1.65 eV, and each has done so by 2.85 eV. But they don't all reach it at once until 3.15 eV.", "Up to 9 eV, the mean ε₂, smoothed by 0.1 eV, has 6 peaks, of which the lowest in energy and the most prominent are 0.48 at 2.1 eV, 3.3 at 5.9 eV, 3.6 at 6.3 eV and 3.1 at 7.8 eV.", "Light of 589 nm lies above the direct gap, so the index there is the real part of a complex one, which we haven't tested and which can change fast with the wavelength. The mean index doesn't rise from 656 nm to 486, where it is 2.04 and 2.03, so it has no Abbe number.", "Sunlight (AM1.5G) offers 26.8 mA/cm² above the band gap of 1.56 eV, of which a film 500 nm thick on a mirror, with no reflection at its front, absorbs 14.1. With only the radiative loss of a perfect absorber with that gap, a film's efficiency would be 16.1%.", "HSE06 can hold up moments and open a false gap in a compound of a 4d or 5d metal that is really a metal, as many ruthenates and molybdates are.", "The remaining notes are on the crystal's structure and ground state.", "The crystal's relaxation began in space group R-3 with 12 atoms in the primitive cell, and didn't keep that symmetry.", "The magnetic order is undecided, since the lowest states are too close to rank with confidence."]}, "run_times": {"this_property": ["HSE06 single point with band energies, 2 runs (12 atoms, 60 k-points, bands at 6 k-points, spin-polarised): 54 to 67 s each on 16 vCPUs (Intel Xeon).", "PBEsol+U single point, 2 runs (12 atoms, 18 k-points, spin-polarised): 8 to 12 s each on 4 vCPUs (Intel Xeon).", "PBEsol+U search for the lowest filling of the orbitals (12 atoms, 18 k-points, spin-polarised, light settings): 61 s on 4 vCPUs (Intel Xeon).", "r²SCAN+U single point with independent-particle optics (12 atoms, 224 k-points, 86 bands, k·p interpolation between the k-points, spin-polarised): 27 s on 16 vCPUs (AMD EPYC).", "r²SCAN+U single point with independent-particle optics (12 atoms, 224 k-points, 1 k-point for the optics, 23 empty bands, spin-polarised): 42 s on 16 vCPUs (Intel Xeon).", "Together these used 56 vCPU-minutes."]}}